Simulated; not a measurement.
{"formula": "Hf", "space_group": "P6_3/mmc", "property": "dilute substitutional solute", "of": {"solute": "Sb"}, "method": {"name": "r²SCAN supercell, relaxed in a fixed cell and corrected for its strain", "program": "dft", "known_error": "In pure non-magnetic metals, plain r²SCAN missed 22 measured heats of solution by 0.13 eV on average and up to 0.5, 32 changes of volume by 0.6 Å³ and up to 3.8, with transition metals' the worst, and 18 bindings with a vacancy by 0.07 eV and up to 0.2, and all three heats at saturation were 0.3 to 0.7 eV too high."}, "notes": ["One atom of Sb took the place of one of Hf in a supercell of 48 atoms that repeats every 10.1 Å, and the atoms were relaxed in the fixed cell.", "No site between the atoms was calculated. Each relaxation kept its starting symmetry, so a lower form with less would have been missed. Zero-point motion and the entropy of vibrations are left out.", "The values leave out spin–orbit coupling."], "caution": "The crystal's structure or ground state is in some doubt; see the notes after the results.", "values": {"replaces": "Hf", "heat_of_solution_from_its_element_eV": -0.96, "heat_of_solution_at_saturation_eV": 0.79, "change_of_volume_Å3_per_solute_atom": -3.0}, "structure": {"cell": {"a": 3.198, "c": 5.047}, "sites": [["Hf", "2c", "1/3", "2/3", 0.25]], "relaxed_in": "r²SCAN", "starting_structure": "a measured one from the Crystallography Open Database"}, "ground_state": {"method": "r²SCAN", "program": "dft", "energy_above_hull_meV_per_atom": 0, "magnetic_order": "none"}, "notes_on_the_results": {"notes": ["Its heat of solution is −0.96 eV, counted from rhombohedral Sb (space group R-3m), so dissolving it gives off heat. At saturation the heat is 0.79 eV, with a chemical potential, counted from the element at 0 K, of −1.75 eV for Sb, in equilibrium with solid Hf₃Sb from the Materials Project. The higher that is, the less dissolves.", "Relaxing moves the nearest atoms: 12 Hf by 0.01 Å inwards on average. By the cell's stress and the host's bulk modulus, each atom of Sb would shrink the crystal by 3.0 Å³, or 14% of a mean atom's volume. No moment was put on the solute.", "The remaining notes are on the crystal's structure and ground state.", "Learned potentials relaxed some other structures of this formula and put them higher, and DFT didn't calculate them, so one may still be lower."]}, "run_times": {"this_property": ["Choice of a supercell: 3 s on 16 vCPUs (Intel Xeon).", "r²SCAN single point, 3 runs (2 atoms, 3,888 k-points): 6 to 7 s each on 4 vCPUs (AMD EPYC), summing to 20 s.", "r²SCAN single point (48 atoms, 162 k-points): 3.0 min on 16 vCPUs (AMD EPYC).", "r²SCAN relaxation in a fixed cell, 2 runs (48 atoms, 3×3×3 k-mesh): 81 s (5 steps) and 84 s (4 steps) on 16 vCPUs (AMD EPYC).", "Together these used 93 vCPU-minutes.", "Its runs, timed or not, include those on the perfect crystal, but not any shared ones behind its elements' energies and its competing phases."]}}